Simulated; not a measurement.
{"formula": "C12H14CuO7P2", "space_group": "C2/c", "property": "Bader charges", "method": {"name": "r²SCAN+rVV10, with Bader's analysis of the density", "program": "our DFT code", "known_error": "In our tests on over 100 crystals, our DFT code's and VASP's mean charges of an element differed by 0.01 e in the median, and by about 0.3 e at most, in perchlorates, where our DFT code's match a calculation with all the electrons."}, "notes": ["Sites are numbered by element in the order of the structure's list, and are given only where an element's atoms differ by 0.05 e or more.", "A Bader charge is not an oxidation state: in a salt it's usually smaller, and in an alloy it also counts how the atoms share the space.", "Our own script averages the atoms' charges, and gives any maximum of the density on a bond between two like atoms of a non-metal or metalloid to those atoms.", "The remaining notes are on the crystal's structure and ground state.", "r²SCAN binds monovalent Cu in oxides too weakly against divalent Cu and the metal, by about 0.1 eV for each Cu atom in our test against measurement. So it makes Cu₂O unstable against CuO and Cu, though the real one is stable.", "Without a U, the gap in r²SCAN+rVV10 of a compound with moments on an open d shell can be several times too narrow.", "r²SCAN+rVV10 can choose the wrong magnetic order, or give one to a crystal that really has none."], "values": {"mean_charges_e": {"Cu": 1.34, "H": 0.24, "C": -0.15, "P": 3.69, "O": -1.46}, "charges_of_unlike_sites_e": {"H1": 0.65, "H2": 0.67, "H3": 0.1, "H4": 0.08, "H5": 0.06, "H6": 0.04, "H7": 0.04, "C1": -0.7, "C2": -0.04, "C3": -0.04, "C4": -0.04, "C5": -0.05, "C6": -0.05, "O1": -1.22, "O2": -1.51, "O3": -1.48, "O4": -1.49}, "mean_basin_volumes_Å3": {"Cu": 9.1, "H": 5.1, "C": 12.0, "P": 3.4, "O": 15.6}}, "structure": {"cell": {"a": 31.283, "b": 5.812, "c": 7.645, "beta": 98.97}, "sites": [["Cu", "4a", 0, 0, 0], ["H", "8f", 0.0255, 0.2619, 0.2716], ["H", "8f", 0.0556, 0.3775, 0.5101], ["H", "8f", 0.1122, 0.0549, 0.1931], ["H", "8f", 0.1429, 0.4099, 0.4583], ["H", "8f", 0.189, 0.1084, 0.1661], ["H", "8f", 0.22, 0.5339, 0.9351], ["H", "8f", 0.2433, 0.1861, 0.7873], ["C", "8f", 0.1226, 0.27, 0.8288], ["C", "8f", 0.1359, 0.0727, 0.7476], ["C", "8f", 0.1531, 0.4361, 0.8962], ["C", "8f", 0.1792, 0.0433, 0.7322], ["C", "8f", 0.1965, 0.4048, 0.8816], ["C", "8f", 0.2095, 0.2094, 0.799], ["P", "8f", 0.0661, 0.3122, 0.8374], ["O", "4e", 0, 0.1578, 0.25], ["O", "8f", 0.0405, 0.2779, 0.6534], ["O", "8f", 0.0523, 0.1595, 0.9796], ["O", "8f", 0.0634, 0.4261, 0.3856]], "relaxed_in": "r²SCAN+rVV10", "starting_structure": "a measured one from the Crystallography Open Database"}, "ground_state": {"method": "r²SCAN+rVV10", "program": "our DFT code", "energy_above_hull_meV_per_atom": 132, "magnetic_order": "antiferromagnetic"}, "notes_on_the_results": {"notes": ["The remaining notes are on the crystal's structure and ground state.", "Its volume ends 6% smaller than in the measured structure from which it began. The calculation leaves out thermal and zero-point expansion."]}, "run_times": {"this_property": ["Our DFT code, r²SCAN+rVV10 single point with Bader charges (72 atoms, 64 k-points, spin-polarised): 3.1 min on 16 vCPUs (AMD EPYC)."]}}